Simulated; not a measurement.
{"defect": "a vacancy of N", "place": "0.9 Å into the Al₀.₂₅Ga₀.₇₅N from interface 2, the N face, (000-1), of Al₀.₂₅Ga₀.₇₅N under Al₂O₃", "stack": "Al₂O₃ on Al₀.₂₅Ga₀.₇₅N(0001)", "series": ["the N vacancy in a stack of Al₂O₃ on Al₀.₂₅Ga₀.₇₅N(0001), by its depth at interface 2, the N face, (000-1), of Al₀.₂₅Ga₀.₇₅N under Al₂O₃"], "model": "The clean cell has 285 atoms and is 11.5 × 11.5 Å in the plane. It repeats 13 Å of Al₀.₂₅Ga₀.₇₅N and 11 Å of amorphous Al₂O₃, with no vacuum. The cell is a periodic stack of 13 Å of Al₀.₂₅Ga₀.₇₅N(0001), at GaN's r²SCAN lattice in the plane, and 11 Å of amorphous Al₂O₃, of about 3.2 g/cm³. The alloy's Al atoms lie at random, while its band edges are those of an ordered crystal. The channel's two faces have 12 N–Al, 10 Ga–O, 4 Al–O, 3 N–H and 1 Ga–H bonds. The film has just enough oxygen to close every shell. The learned potentials NEP89 and PET-MAD melted the film and cooled it over about 110 ps, with restraints that kept the faces' chosen bonds, the layers and a small dipole, and hindered its crystallising. It was chosen from several such quenches for a clean gap and a weak field in the channel, in r²SCAN, as Al₂O₃ on GaN(0001), whose elements were then changed. r²SCAN made and undid 24 defects in it, to let it settle, and relaxed its atoms and its period. A real interface has many local structures, and this is only one model. The disorder of so small a cell leaves a built-in field of about 0.6 V/nm in the film, in HSE06, which shifts its levels with depth. The Al₂O₃ has partly ordered, following the crystal, with its O in five planes, so it is no true glass, though its band edges are taken as the glass's.", "method": "Plane-wave PAW DFT in our DFT code, with waves that fade out about a cutoff of 510 eV and end at 561, the one k-point (¼, ¼, ¼) and 0.01 eV of Gaussian smearing. The meta-GGA r²SCAN and the screened hybrid HSE06 each relaxed all the atoms, at a fixed lattice. The learned potential PET-MAD, which knows no charge, relaxed 84 starts near this site and proposed 24 forms. Rough neutral single points, and then the relaxed states' orbitals, suggested which charges could be stable with the Fermi level between about -1.0 and 4.4 eV on HSE06's scale below. No charge past ±4 was tried, nor past ±2 in a cell that differs from the clean one only by an O atom or an added H. r²SCAN relaxed the likeliest forms, and some that were built by rule, with the charge +3, +2, +1, 0, −1, −2, −3 or −4. In each charge that it held, it also relaxed any new form among the lowest two that another learned potential found from those forms and 32 or more distortions. That search had two rounds, whose starts and forms are counted together, repeats included. The second had more and other distortions, and handed up to twice as many forms to r²SCAN. In the end each charge's Gaussian was moved across the layers from the defect's centre, by its fitted dipole over that charge and by 4 Å at most. The dipole was fitted again there, and that correction is the one used unless it gave a lower energy. The forms were then ranked again. HSE06 relaxed the lowest of them and further starts, with the charge +3, +2, +1, 0, −1 or −2. Each charge's lowest state was then solved again, in every functional, with a free spin and a search for lower electronic states. A charge counts only if it stays at the defect. Its periodic images are removed by this study's own solution of Komsa and Pasquarello's model, with a Gaussian charge and a fitted dipole between layers of calculated permittivity, lined up at the far atoms. As a check, HSE06 relaxed each state again in a cell of twice the area, without that search. A layer's band edges are calculated apart, in the same functional on a k-mesh, and lined up by the potential at its inner atoms. They are the bulk material's, and lack a thin layer's confinement, though a monolayer's are those of the lone sheet. A crystal's have r²SCAN's shift from spin–orbit coupling, which nothing else has, and a glass's lie in the tails of its bands. No energy has vibrations or temperature.", "known_errors": "Against 10 measured levels of dangling bonds at Si and SiC under SiO₂, HSE06 was 0.58 eV off on average (28% of the gap). That failed our check, as it did no better between like cases than predicting no change. On Si its +1/0 levels were on average 0.31 eV too low (28%), and its 0/−1 levels 0.13 eV too high (12%). On SiC those of a C adatom over a second-layer C, which may not be the measured centre, were 2.01 eV too high (62%). On the hollow site, which was tried afterwards, its +1/0 level was 0.43 eV too low (13%), and its 0/−1 level 0.92 eV too high (28%). Against 46 measured levels of main-group defects in bulk crystals, placed in the middle of such stacks' channels, HSE06 gave a value for 43, and was 0.13 eV off on average (7% of the gap). That missed our marks, but beat predicting no change between like cases. Against 24 measured levels of transition metals placed likewise, HSE06 was 0.18 eV off on average (13% of the gap). That passed our check. Against 9 measured levels in insulators, which are less surely assigned, HSE06 gave a value for 7, and was 0.54 eV off on average (8% of the insulator's calculated gap), mostly too low. That missed our marks, but beat predicting no change between like cases. Against 36 measured valence offsets at insulators, HSE06 was 0.73 eV off on average (36% of their size), mostly too low. That missed our marks, but beat predicting no change between like cases. HSE06's isotropic hyperfine couplings were a median of 22% from 9 measured ones. That missed our marks, but beat predicting no change between like cases. This stack's HSE06 barrier for holes from Al₀.₂₅Ga₀.₇₅N into amorphous Al₂O₃, at its (0001) face, is 0.77 eV (77%) under the median of 2 laboratories' measurements. This stack's HSE06 barrier for electrons from Al₀.₂₅Ga₀.₇₅N into amorphous Al₂O₃, at its (0001) face, is 0.64 eV (30%) under one laboratory's measurement. A 4×4 k-mesh moved r²SCAN's formation energies of seven defects by up to 0.03 eV (about 1%) in a stack on Si that is 12 Å wide, and a Si vacancy's by 0.18 eV (about 5%) in one of 11 Å. The search for forms had one round unless the method says two, and it can miss a lower one, above all in a glass. After one round, a harder search put some charge over 0.1 eV lower in r²SCAN in 18 of 70 random defects, by 0.55 eV on average (19% of those formation energies) and up to 1.3. After two, a third round did so in 8 of 50 others, by 0.47 eV on average (23% of those formation energies) and up to 1.0. A state with fewer than two unpaired electrons had our DFT code's light search for lower electronic states, and its standard one lowered none of 180 such states. In 139 defects, VASP's r²SCAN levels on the same structures differed by 0.02 eV on average (0.8% of the first layer's HSE06 gap).", "notes": ["In HSE06's charge +3 a neighbouring O has moved into the vacant site and left its own, which makes another defect. So a level between such a charge and another joins two different defects.", "In HSE06 these atoms have left their sites in the clean stack, by up to 2.7 Å: in charge +3, Al251. The energies and levels of such a charge include that rearrangement.", "At a level outside the gap of Al₀.₂₅Ga₀.₇₅N, one of the two charges would in time give its carrier to those bands. It stays at the defect here, since this thin cell's gap is wider or its own atoms hold it."], "conventions": "Edges, levels and orbitals count from each functional's own valence edge of Al₀.₂₅Ga₀.₇₅N, where that layer comes nearest to the defect. A formation energy has the Fermi level there, and exchanges atoms with N₂ molecules. Atoms keep their numbers in the clean stack. The near atoms' places count from the defect's centre, with z across the layers. Each is at its periodic image nearest that, so a bond may cross the cell's edge. An IAO charge is an atom's charge in our DFT code's intrinsic atomic orbitals. A distortion includes any shift of whole layers against each other, which so small a cell can exaggerate.", "the_site_in_the_clean_stack_in_HSE06": {"atoms": [{"atom": "N11", "bonds_angstrom": ["Ga 1.944", "Ga 1.946", "Ga 1.953", "Al 2.074"], "bond_angles_degrees": [106.7, 108.0, 109.1, 110.1, 110.1, 112.8], "iao_charge": -0.86}], "distances_between_its_neighbours_angstrom": [3.13, 3.15, 3.19, 3.27, 3.3, 3.36]}, "band_edges_eV": {"HSE06": {"Al₀.₂₅Ga₀.₇₅N": {"valence": 0.0, "conduction": 3.71}, "amorphous Al₂O₃": {"valence": -1.03, "conduction": 4.41}}, "HISS": {"Al₀.₂₅Ga₀.₇₅N": {"valence": 0.0, "conduction": 4.6}, "amorphous Al₂O₃": {"valence": -1.26, "conduction": 5.25}}, "TASK": {"Al₀.₂₅Ga₀.₇₅N": {"valence": 0.0, "conduction": 3.67}, "amorphous Al₂O₃": {"valence": -0.84, "conduction": 5.28}}, "r²SCAN": {"Al₀.₂₅Ga₀.₇₅N": {"valence": 0.0, "conduction": 2.89}, "amorphous Al₂O₃": {"valence": -0.76, "conduction": 3.61}}, "G₀W₀ from HSE06, in the bulk crystal, on HSE06's scale, with no like correction to the defect's levels": {"known_error": "G₀W₀'s edges aren't shown to be better than the hybrids'. It has no vertex terms or vibrations, its gap of Si is 1.41 eV, or 26% over the 1.12 measured at room temperature, and a start from r²SCAN made seven crystals' gaps 6 to 15% narrower.", "Al₀.₂₅Ga₀.₇₅N": {"valence": -0.83, "conduction": 3.65}}}, "lowest held charges as the Fermi level rises through the gap of Al₀.₂₅Ga₀.₇₅N": {"HSE06": ["+3", "+1", "0"], "HISS": ["+3", "+1", "0", "−1"], "TASK": ["+3", "+2", "+1", "0"], "r²SCAN": ["+3", "+1"]}, "charge_transition_levels": [{"charges": "+3/+2", "eV": {"HSE06": 1.25, "HISS": 1.79, "TASK": 0.24, "r²SCAN": 0.5}, "against Al₀.₂₅Ga₀.₇₅N": {"in the gap": ["HSE06", "HISS", "TASK", "r²SCAN"]}, "in_HSE06": {"both_charges_can_be_the_lowest": false, "mass_weighted_distortion_angstrom_root_u": 19.5, "note": "The two charges differ in their bonds, so the distortion and any relaxation energy include that rebonding, which may have a barrier.", "from the edges of Al₀.₂₅Ga₀.₇₅N, eV": {"over_valence": 1.25, "under_conduction": 2.46}, "from the edges of amorphous Al₂O₃, eV": {"over_valence": 2.28, "under_conduction": 3.16}, "at the fixed atoms of charge +2": {"vertical_level_eV": 0.0, "relaxation_energy_eV": 1.25}, "eV in a cell of twice the area": 1.32}}, {"charges": "+3/+1", "eV": {"HSE06": 1.13, "HISS": 1.62, "TASK": 0.34, "r²SCAN": 0.47}, "against Al₀.₂₅Ga₀.₇₅N": {"in the gap": ["HSE06", "HISS", "TASK", "r²SCAN"]}, "in_HSE06": {"both_charges_can_be_the_lowest": true, "mass_weighted_distortion_angstrom_root_u": 19.5, "note": "The two charges differ in their bonds, so the distortion and any relaxation energy include that rebonding, which may have a barrier.", "from the edges of Al₀.₂₅Ga₀.₇₅N, eV": {"over_valence": 1.13, "under_conduction": 2.59}, "from the edges of amorphous Al₂O₃, eV": {"over_valence": 2.16, "under_conduction": 3.28}, "eV in a cell of twice the area": 1.14}}, {"charges": "+2/+1", "eV": {"HSE06": 1.01, "HISS": 1.45, "TASK": 0.44, "r²SCAN": 0.44}, "against Al₀.₂₅Ga₀.₇₅N": {"in the gap": ["HSE06", "HISS", "TASK", "r²SCAN"]}, "in_HSE06": {"both_charges_can_be_the_lowest": false, "mass_weighted_distortion_angstrom_root_u": 3.7, "from the edges of Al₀.₂₅Ga₀.₇₅N, eV": {"over_valence": 1.01, "under_conduction": 2.71}, "from the edges of amorphous Al₂O₃, eV": {"over_valence": 2.03, "under_conduction": 3.4}, "at the fixed atoms of charge +2": {"vertical_level_eV": 2.09, "relaxation_energy_eV": 1.08}, "at the fixed atoms of charge +1": {"vertical_level_eV": -0.03, "relaxation_energy_eV": 1.04}, "eV in a cell of twice the area": 0.96}}, {"charges": "+1/0", "eV": {"HSE06": 3.65, "HISS": 4.15, "TASK": 3.24, "r²SCAN": 2.97}, "against Al₀.₂₅Ga₀.₇₅N": {"in the gap": ["HSE06", "HISS", "TASK"], "over the conduction edge": ["r²SCAN"]}, "in_HSE06": {"both_charges_can_be_the_lowest": true, "mass_weighted_distortion_angstrom_root_u": 2.6, "from the edges of Al₀.₂₅Ga₀.₇₅N, eV": {"over_valence": 3.65, "under_conduction": 0.07}, "from the edges of amorphous Al₂O₃, eV": {"over_valence": 4.67, "under_conduction": 0.76}, "at the fixed atoms of charge +1": {"vertical_level_eV": 4.24, "relaxation_energy_eV": 0.59}, "at the fixed atoms of charge 0": {"vertical_level_eV": 2.88, "relaxation_energy_eV": 0.76}, "eV in a cell of twice the area": 3.68}}, {"charges": "0/−1", "eV": {"HSE06": 4.06, "HISS": 4.59, "TASK": 3.74, "r²SCAN": 3.45}, "against Al₀.₂₅Ga₀.₇₅N": {"over the conduction edge": ["HSE06", "TASK", "r²SCAN"], "in the gap": ["HISS"]}, "in_HSE06": {"both_charges_can_be_the_lowest": true, "from the edges of Al₀.₂₅Ga₀.₇₅N, eV": {"over_valence": 4.06, "under_conduction": -0.35}, "from the edges of amorphous Al₂O₃, eV": {"over_valence": 5.09, "under_conduction": 0.34}, "at the fixed atoms of charge 0": {"vertical_level_eV": 4.51, "relaxation_energy_eV": 0.44}, "at the fixed atoms of charge −1": {"vertical_level_eV": 3.31, "relaxation_energy_eV": 0.75}, "eV in a cell of twice the area": 4.11}}], "U = E(q+1) + E(q−1) − 2E(q), in eV, by q": {"+2": {"HSE06": -0.24, "HISS": -0.34, "TASK": 0.2, "r²SCAN": -0.05}, "+1": {"HSE06": 2.64, "HISS": 2.7, "TASK": 2.81, "r²SCAN": 2.53}, "0": {"HSE06": 0.42, "HISS": 0.44, "TASK": 0.5, "r²SCAN": 0.48}}, "charge_states": [{"charge": "+3", "formation_energy_eV": {"HSE06": -2.31, "HISS": -3.42, "r²SCAN": -0.2}, "in_HSE06": {"net_spin_moment_mu_B": 0, "atoms": [{"atom": "Ga25", "bonds_angstrom": {"O285": 1.923, "N7": 1.932, "N40": 1.95, "N10": 1.988}, "bond_angles_degrees": [99.9, 106.4, 109.3, 111.9, 114.1, 114.7], "iao_charge": 0.92, "iao_charge_in_the_clean_stack": 0.83}, {"atom": "Ga29", "bonds_angstrom": {"O285": 1.909, "N44": 1.923, "N14": 1.935, "N13": 1.974}, "bond_angles_degrees": [103.6, 104.6, 108.7, 109.5, 112.6, 117.8], "iao_charge": 0.92, "iao_charge_in_the_clean_stack": 0.84}, {"atom": "Ga26", "bonds_angstrom": {"N41": 1.902, "O285": 1.92, "N8": 1.941, "N12": 1.947}, "bond_angles_degrees": [105.4, 105.5, 109.2, 111.2, 111.4, 114.0], "iao_charge": 0.92, "iao_charge_in_the_clean_stack": 0.83}, {"atom": "Al251", "bonds_angstrom": {"O250": 1.72, "O237": 1.747, "O184": 1.757, "O187": 1.771}, "bond_angles_degrees": [96.0, 102.3, 108.5, 109.5, 115.8, 124.3], "iao_charge": 1.36, "iao_charge_in_the_clean_stack": 1.26}, {"atom": "Al173", "bonds_angstrom": {"O201": 1.767, "O265": 1.777, "O221": 1.813, "O172": 1.82}, "bond_angles_degrees": [100.7, 102.2, 104.4, 105.2, 116.6, 125.0], "iao_charge": 1.33, "iao_charge_in_the_clean_stack": 1.31}, {"atom": "O263", "bonds_angstrom": {"Al248": 1.831, "Al252": 1.863, "Al192": 1.939}, "bond_angles_degrees": [99.3, 114.3, 135.5], "iao_charge": -0.87, "iao_charge_in_the_clean_stack": -0.89}, {"atom": "Al179", "bonds_angstrom": {"O219": 1.647, "O210": 1.743, "N10": 1.815}, "bond_angles_degrees": [111.6, 122.1, 122.3], "iao_charge": 1.33, "iao_charge_in_the_clean_stack": 1.29}, {"atom": "O285", "bonds_angstrom": {"Ga29": 1.909, "Ga26": 1.92, "Ga25": 1.923}, "bond_angles_degrees": [112.0, 115.6, 116.8], "iao_charge": -0.73, "iao_charge_in_the_clean_stack": -0.88}], "distances_across_the_defect_angstrom": {"Ga25–Ga26": 3.19, "Ga29–Ga26": 3.24, "Ga25–Ga29": 3.26, "Ga29–Al251": 5.01, "Ga26–Al251": 5.07, "Ga25–Al251": 5.96}, "new_bonds_angstrom": {"Ga25–O285": 1.92, "Ga26–O285": 1.92, "Ga29–O285": 1.91, "O184–Al251": 1.76, "Al192–O263": 1.94, "O237–Al251": 1.75}, "broken_bonds_angstrom": {"Al173–O263": 2.54, "Al179–O285": 4.06, "Al183–O184": 2.51, "Al189–O233": 2.43, "Al192–O260": 2.64, "O198–Al251": 3.52, "Al203–O237": 2.68, "Al226–O285": 4.11, "O237–Al262": 2.52, "Al251–O285": 4.61}, "largest_move_of_a_host_atom_angstrom": {"within 5 Å": 3.09, "beyond": 0.5}, "included_correction_for_periodic_images_eV": 0.95, "near_atoms_angstrom": {"O285": [0.02, 0.02, 0.32], "Ga25": [-0.5, -1.79, 0.69], "Ga26": [-1.34, 1.28, 0.84], "Ga29": [1.81, 0.51, 0.78], "O198": [-1.7, -0.37, -2.36], "O187": [0.6, 2.09, -2.08], "N13": [3.05, -0.71, -0.14], "N8": [-3.06, 0.8, 0.08], "N7": [-2.22, -2.29, -0.05], "N40": [-0.43, -1.78, 2.64], "N12": [-0.87, 3.08, 0.28], "N10": [0.88, -3.1, 0.09], "N14": [2.22, 2.34, 0.29], "N44": [1.8, 0.51, 2.7], "N41": [-1.32, 1.3, 2.74], "Ga56": [0.01, 0.0, 3.32], "Al179": [0.61, -3.46, -1.67], "O219": [-0.83, -3.18, -2.42], "Al251": [0.5, 1.94, -3.84], "O250": [0.09, 0.38, -4.44], "O184": [-0.9, 2.99, -4.04], "O265": [-2.54, -1.92, -4.08], "O237": [2.12, 2.35, -4.34], "O210": [1.75, -4.65, -2.25], "Al192": [4.46, -2.11, -4.37], "Al173": [-4.0, -2.76, -4.65], "O172": [-5.26, -1.48, -4.37], "O221": [-4.16, -4.5, -4.19], "O201": [-3.75, -2.79, -6.4], "O263": [5.19, -3.57, -5.41], "Al248": [5.47, -5.11, -4.46], "Al252": [4.47, -3.15, -7.07]}}, "change of HSE06's formation energy in a cell of twice the area, eV": -0.05, "higher_forms_without_the_electronic_search": {"r²SCAN": [{"eV_higher": 0.07, "net_spin_moment_mu_B": 0}]}}, {"charge": "+2", "formation_energy_eV": {"HSE06": -1.06, "HISS": -1.63, "r²SCAN": 0.29}, "in_HSE06": {"net_spin_moment_mu_B": 1, "atoms": [{"atom": "Ga25", "bonds_angstrom": {"N7": 1.898, "N40": 1.926, "N10": 1.926}, "bond_angles_degrees": [110.5, 115.7, 116.9], "iao_charge": 0.77, "iao_charge_in_the_clean_stack": 0.83}, {"atom": "Ga29", "bonds_angstrom": {"N44": 1.888, "N14": 1.903, "N13": 1.907}, "bond_angles_degrees": [110.1, 113.7, 117.5], "iao_charge": 0.77, "iao_charge_in_the_clean_stack": 0.84}, {"atom": "Ga26", "bonds_angstrom": {"N41": 1.886, "N12": 1.907, "N8": 1.918}, "bond_angles_degrees": [113.2, 113.4, 113.6], "iao_charge": 0.75, "iao_charge_in_the_clean_stack": 0.83}, {"atom": "Al251", "bonds_angstrom": {"O250": 1.751, "O198": 1.783, "O285": 1.797, "O187": 1.8}, "bond_angles_degrees": [101.1, 106.8, 107.3, 108.1, 113.9, 118.3], "iao_charge": 1.34, "iao_charge_in_the_clean_stack": 1.26}], "distances_across_the_defect_angstrom": {"Ga29–Ga26": 3.47, "Ga25–Ga26": 3.49, "Ga25–Ga29": 3.54, "Ga25–Al251": 3.82, "Ga29–Al251": 3.85, "Ga26–Al251": 3.92}, "largest_move_of_a_host_atom_angstrom": {"within 5 Å": 0.42, "beyond": 0.2}, "hirshfeld_spins": {"Ga26": 0.19, "Ga29": 0.18, "Ga25": 0.16, "N41": 0.04}, "hyperfine_couplings_MHz": [{"atom": "Ga26", "isotope": "Ga-69", "isotropic": 223.3, "principal_values": [182.3, 182.5, 305.0]}, {"atom": "Ga29", "isotope": "Ga-69", "isotropic": 188.5, "principal_values": [149.9, 150.2, 265.3]}, {"atom": "Ga25", "isotope": "Ga-69", "isotropic": 104.1, "principal_values": [71.7, 72.1, 168.6]}, {"atom": "N40", "isotope": "N-14", "isotropic": 7.3, "principal_values": [5.1, 5.1, 11.7]}], "localised_orbitals": [{"eV": 0.31, "spin": "up", "filling": 1.0, "share_on_the_near_atoms": 0.85, "largest_shares": {"Ga26": 0.17, "Ga29": 0.17, "Ga25": 0.15, "N41": 0.05}}, {"eV": 1.81, "spin": "down", "filling": 0.0, "share_on_the_near_atoms": 0.86, "largest_shares": {"Ga26": 0.18, "Ga29": 0.18, "Ga25": 0.16, "N40": 0.04}}, {"eV": 3.64, "spin": "up", "filling": 0.0, "share_on_the_near_atoms": 0.66, "largest_shares": {"Ga29": 0.22, "Ga25": 0.1, "Ga26": 0.09, "N13": 0.05}}, {"eV": 3.75, "spin": "up", "filling": 0.0, "share_on_the_near_atoms": 0.76, "largest_shares": {"Ga26": 0.22, "Ga25": 0.19, "Ga29": 0.06, "N12": 0.06}}], "included_correction_for_periodic_images_eV": 0.46, "near_atoms_angstrom": {"Ga25": [-0.56, -1.95, 0.73], "Ga29": [1.91, 0.58, 0.85], "Ga26": [-1.46, 1.42, 0.84], "Al251": [0.08, 0.02, -2.48], "O187": [0.47, 1.68, -1.89], "O198": [-1.62, -0.33, -2.05], "O285": [1.33, -1.2, -2.09], "N13": [3.07, -0.69, 0.03], "N10": [0.87, -3.07, 0.08], "N40": [-0.46, -1.76, 2.64], "N14": [2.18, 2.36, 0.26], "N7": [-2.28, -2.3, 0.0], "N12": [-0.92, 3.11, 0.13], "N8": [-3.14, 0.8, 0.16], "N44": [1.77, 0.53, 2.74], "N41": [-1.34, 1.32, 2.72], "Ga56": [-0.02, 0.02, 3.32], "O250": [-0.03, 0.12, -4.22]}}, "change of HSE06's formation energy in a cell of twice the area, eV": 0.02, "higher_forms_without_the_electronic_search": {"r²SCAN": [{"eV_higher": 0.83, "net_spin_moment_mu_B": 1, "new_bonds_angstrom": {"O184–Al251": 1.76, "O198–Al257": 2.05, "O237–Al251": 1.75}, "broken_bonds_angstrom": {"Al183–O184": 2.5, "O198–Al251": 3.52, "Al203–O237": 2.56, "O237–Al262": 2.47, "Al251–O285": 3.98}}, {"eV_higher": 1.23, "net_spin_moment_mu_B": 1, "new_bonds_angstrom": {"Ga25–O198": 1.97, "Ga26–O198": 2.02, "Ga29–O198": 2.04, "O219–Al251": 2.01}, "broken_bonds_angstrom": {"Al173–O265": 2.58, "O198–Al202": 3.86, "O198–Al280": 3.67}}]}}, {"charge": "+1", "formation_energy_eV": {"HSE06": -0.06, "HISS": -0.19, "r²SCAN": 0.73}, "in_HSE06": {"net_spin_moment_mu_B": 0, "atoms": [{"atom": "Ga25", "bonds_angstrom": {"N7": 1.954, "N40": 1.962, "N10": 1.978}, "bond_angles_degrees": [106.5, 108.8, 112.8], "iao_charge": 0.67, "iao_charge_in_the_clean_stack": 0.83}, {"atom": "Ga29", "bonds_angstrom": {"N44": 1.933, "N14": 1.964, "N13": 1.971}, "bond_angles_degrees": [104.8, 106.1, 110.7], "iao_charge": 0.65, "iao_charge_in_the_clean_stack": 0.84}, {"atom": "Ga26", "bonds_angstrom": {"N41": 1.929, "N12": 1.965, "N8": 1.98}, "bond_angles_degrees": [105.9, 107.4, 108.3], "iao_charge": 0.63, "iao_charge_in_the_clean_stack": 0.83}, {"atom": "Al251", "bonds_angstrom": {"O250": 1.758, "O198": 1.785, "O187": 1.797, "O285": 1.797}, "bond_angles_degrees": [99.6, 105.8, 106.5, 109.0, 114.8, 119.2], "iao_charge": 1.34, "iao_charge_in_the_clean_stack": 1.26}], "distances_across_the_defect_angstrom": {"Ga29–Ga26": 3.03, "Ga25–Ga26": 3.1, "Ga25–Ga29": 3.14, "Ga29–Al251": 3.68, "Ga25–Al251": 3.69, "Ga26–Al251": 3.75}, "largest_move_of_a_host_atom_angstrom": {"within 5 Å": 0.41, "beyond": 0.19}, "localised_orbitals": [{"eV": 0.27, "spin": "both", "filling": 1.0, "share_on_the_near_atoms": 0.82, "largest_shares": {"Ga26": 0.16, "Ga29": 0.16, "Ga25": 0.14, "N40": 0.05}}, {"eV": 3.98, "spin": "both", "filling": 0.0, "share_on_the_near_atoms": 0.59, "largest_shares": {"Ga29": 0.15, "Ga25": 0.15, "Ga26": 0.06, "N7": 0.04}}, {"eV": 4.17, "spin": "both", "filling": 0.0, "share_on_the_near_atoms": 0.78, "largest_shares": {"Ga26": 0.24, "Ga25": 0.12, "Ga29": 0.11, "N12": 0.05}}], "included_correction_for_periodic_images_eV": 0.13, "near_atoms_angstrom": {"Ga29": [1.67, 0.52, 0.81], "Ga25": [-0.51, -1.74, 0.7], "Ga26": [-1.28, 1.25, 0.8], "Al251": [0.08, 0.03, -2.47], "O187": [0.48, 1.69, -1.92], "O198": [-1.62, -0.32, -2.08], "O285": [1.34, -1.2, -2.1], "N13": [3.04, -0.68, 0.06], "N10": [0.85, -3.04, 0.09], "N14": [2.17, 2.34, 0.28], "N8": [-3.1, 0.8, 0.17], "N7": [-2.25, -2.28, -0.01], "N12": [-0.92, 3.07, 0.14], "N40": [-0.46, -1.76, 2.66], "N44": [1.76, 0.53, 2.74], "N41": [-1.33, 1.31, 2.73], "Ga56": [-0.02, 0.02, 3.35], "O250": [-0.03, 0.12, -4.23]}}, "change of HSE06's formation energy in a cell of twice the area, eV": -0.03}, {"charge": "0", "formation_energy_eV": {"HSE06": 3.59, "HISS": 3.96, "r²SCAN": 3.7}, "in_HSE06": {"net_spin_moment_mu_B": 1, "atoms": [{"atom": "Ga25", "bonds_angstrom": {"N7": 1.992, "N40": 2.019, "N10": 2.042, "Ga26": 2.835}, "bond_angles_degrees": [91.4, 100.4, 100.7, 106.4, 114.4, 142.4], "iao_charge": 0.54, "iao_charge_in_the_clean_stack": 0.83}, {"atom": "Ga29", "bonds_angstrom": {"N44": 1.966, "N14": 1.978, "N13": 2.019, "Ga26": 2.821}, "bond_angles_degrees": [95.7, 97.7, 105.2, 106.1, 106.7, 141.9], "iao_charge": 0.54, "iao_charge_in_the_clean_stack": 0.84}, {"atom": "Ga26", "bonds_angstrom": {"N41": 1.966, "N12": 2.05, "N8": 2.067, "Ga29": 2.821, "Ga25": 2.835}, "iao_charge": 0.54, "iao_charge_in_the_clean_stack": 0.83}, {"atom": "Al251", "bonds_angstrom": {"O250": 1.767, "O198": 1.789, "O285": 1.798, "O187": 1.8}, "bond_angles_degrees": [97.9, 105.1, 106.0, 110.2, 114.9, 120.0], "iao_charge": 1.34, "iao_charge_in_the_clean_stack": 1.26}], "distances_across_the_defect_angstrom": {"Ga29–Ga26": 2.82, "Ga25–Ga26": 2.83, "Ga25–Ga29": 3.2, "Ga26–Al251": 3.62, "Ga25–Al251": 3.63, "Ga29–Al251": 3.67}, "new_bonds_angstrom": {"Ga25–Ga26": 2.83, "Ga26–Ga29": 2.82}, "largest_move_of_a_host_atom_angstrom": {"within 5 Å": 0.4, "beyond": 0.14}, "hirshfeld_spins": {"Ga29": 0.22, "Ga25": 0.21, "Ga26": 0.09, "N7": 0.07}, "hyperfine_couplings_MHz": [{"atom": "Ga29", "isotope": "Ga-69", "isotropic": 1944.0, "principal_values": [1891.0, 1896.8, 2044.3]}, {"atom": "Ga25", "isotope": "Ga-69", "isotropic": 1801.6, "principal_values": [1751.6, 1758.9, 1894.3]}, {"atom": "Ga26", "isotope": "Ga-69", "isotropic": -250.7, "principal_values": [-281.1, -264.8, -206.3]}, {"atom": "N14", "isotope": "N-14", "isotropic": 36.8, "principal_values": [34.4, 34.6, 41.3]}], "localised_orbitals": [{"eV": 0.28, "spin": "up", "filling": 1.0, "share_on_the_near_atoms": 0.77, "largest_shares": {"Ga26": 0.16, "Ga29": 0.12, "Ga25": 0.11, "N41": 0.07}}, {"eV": 0.62, "spin": "down", "filling": 1.0, "share_on_the_near_atoms": 0.83, "largest_shares": {"Ga26": 0.2, "Ga29": 0.13, "Ga25": 0.12, "N41": 0.06}}, {"eV": 3.25, "spin": "up", "filling": 1.0, "share_on_the_near_atoms": 0.82, "largest_shares": {"Ga29": 0.21, "Ga25": 0.2, "Ga26": 0.1, "N7": 0.07}}, {"eV": 4.37, "spin": "down", "filling": 0.0, "share_on_the_near_atoms": 0.46, "largest_shares": {"Ga29": 0.11, "Ga25": 0.11, "Ga26": 0.06, "N7": 0.03}}, {"eV": 4.78, "spin": "up", "filling": 0.0, "share_on_the_near_atoms": 0.68, "largest_shares": {"Ga26": 0.18, "Ga25": 0.11, "Ga29": 0.1, "N10": 0.05}}, {"eV": 4.93, "spin": "down", "filling": 0.0, "share_on_the_near_atoms": 0.63, "largest_shares": {"Ga26": 0.16, "Ga25": 0.1, "Ga29": 0.1, "N10": 0.04}}], "included_correction_for_periodic_images_eV": -0.01, "near_atoms_angstrom": {"Ga26": [-1.14, 1.11, 0.78], "Ga25": [-0.6, -1.67, 0.67], "Ga29": [1.64, 0.61, 0.82], "Al251": [0.08, 0.04, -2.46], "O187": [0.49, 1.72, -1.94], "O198": [-1.64, -0.32, -2.12], "O285": [1.35, -1.19, -2.09], "N13": [3.04, -0.65, 0.1], "N10": [0.82, -3.03, 0.11], "N12": [-0.91, 3.04, 0.14], "N8": [-3.09, 0.79, 0.17], "N40": [-0.45, -1.77, 2.68], "N41": [-1.31, 1.29, 2.72], "N14": [2.23, 2.42, 0.27], "N7": [-2.33, -2.35, -0.06], "Ga56": [0.0, 0.0, 3.34], "N44": [1.79, 0.53, 2.78], "O250": [-0.03, 0.12, -4.22]}}, "change of HSE06's formation energy in a cell of twice the area, eV": 0.01}, {"charge": "−1", "formation_energy_eV": {"HSE06": 7.65, "HISS": 8.54, "r²SCAN": 7.15}, "in_HSE06": {"net_spin_moment_mu_B": 0, "atoms": [{"atom": "Ga25", "bonds_angstrom": {"N7": 2.022, "N40": 2.09, "N10": 2.102, "Ga26": 2.625}, "bond_angles_degrees": [92.2, 96.3, 104.9, 107.6, 115.5, 138.8], "iao_charge": 0.44, "iao_charge_in_the_clean_stack": 0.83}, {"atom": "Ga29", "bonds_angstrom": {"N14": 1.992, "N44": 2.001, "N13": 2.073, "Ga26": 2.591}, "bond_angles_degrees": [98.5, 102.4, 103.4, 103.6, 108.5, 138.2], "iao_charge": 0.45, "iao_charge_in_the_clean_stack": 0.84}, {"atom": "Ga26", "bonds_angstrom": {"N41": 2.001, "N12": 2.167, "N8": 2.245, "Ga29": 2.591, "Ga25": 2.625}, "iao_charge": 0.4, "iao_charge_in_the_clean_stack": 0.83}, {"atom": "Al251", "bonds_angstrom": {"O250": 1.775, "O198": 1.793, "O285": 1.8, "O187": 1.802}, "bond_angles_degrees": [96.4, 104.5, 105.6, 111.0, 114.8, 121.1], "iao_charge": 1.34, "iao_charge_in_the_clean_stack": 1.26}], "distances_across_the_defect_angstrom": {"Ga29–Ga26": 2.59, "Ga25–Ga26": 2.62, "Ga25–Ga29": 3.26, "Ga26–Al251": 3.51, "Ga25–Al251": 3.58, "Ga29–Al251": 3.68}, "new_bonds_angstrom": {"Ga25–Ga26": 2.62, "Ga26–Ga29": 2.59}, "largest_move_of_a_host_atom_angstrom": {"within 5 Å": 0.44, "beyond": 0.14}, "localised_orbitals": [{"eV": 0.61, "spin": "both", "filling": 1.0, "share_on_the_near_atoms": 0.77, "largest_shares": {"Ga26": 0.18, "Ga29": 0.1, "Ga25": 0.1, "N41": 0.07}}, {"eV": 3.64, "spin": "both", "filling": 1.0, "share_on_the_near_atoms": 0.82, "largest_shares": {"Ga25": 0.19, "Ga29": 0.19, "Ga26": 0.13, "N7": 0.07}}, {"eV": 5.45, "spin": "both", "filling": 0.0, "share_on_the_near_atoms": 0.57, "largest_shares": {"Ga26": 0.14, "Ga25": 0.09, "Ga29": 0.08, "N12": 0.04}}], "included_correction_for_periodic_images_eV": 0.1, "near_atoms_angstrom": {"Ga26": [-0.97, 0.98, 0.77], "Ga25": [-0.68, -1.62, 0.63], "Ga29": [1.6, 0.69, 0.85], "Al251": [0.08, 0.05, -2.45], "O187": [0.49, 1.73, -1.95], "O198": [-1.65, -0.31, -2.16], "O285": [1.35, -1.18, -2.09], "N13": [3.03, -0.63, 0.13], "N10": [0.81, -3.02, 0.12], "N12": [-0.91, 3.05, 0.13], "N8": [-3.12, 0.79, 0.16], "N40": [-0.44, -1.79, 2.7], "N41": [-1.29, 1.27, 2.73], "Ga56": [0.03, -0.01, 3.34], "N14": [2.28, 2.48, 0.27], "N7": [-2.39, -2.39, -0.11], "N44": [1.83, 0.54, 2.83], "O250": [-0.02, 0.12, -4.22]}}, "change of HSE06's formation energy in a cell of twice the area, eV": 0.05, "higher_forms_without_the_electronic_search": {"r²SCAN": [{"eV_higher": 0.14, "net_spin_moment_mu_B": 0, "new_bonds_angstrom": {"Ga25–Ga29": 2.67, "Ga26–Ga29": 2.57}}]}}], "charges_tried_and_not_held": {"HSE06": {"−2": "an electron lay in the stack's own empty states, wholly or in part"}, "r²SCAN": {"−2": "an electron lay in the stack's own empty states, wholly or in part", "−3": "an electron lay in the stack's own empty states, wholly or in part", "−4": "an electron lay in the stack's own empty states, wholly or in part"}}, "agreement_of_the_functionals": {"formation_energies_of_one_sign": "3 of 5"}, "run_times": ["r²SCAN relaxation in our DFT code, 35 runs (284 to 285 atoms): 55 to 1,278 s each on 16 vCPUs (AMD EPYC, AMD EPYC 9755, Intel Xeon, Intel Xeon 6975P-C).", "search of the defect's forms with the learned potential PET-MAD, 2 runs (284 atoms): 350 to 549 s each on 16 vCPUs (AMD EPYC).", "r²SCAN single point with a search for lower states in our DFT code, 7 runs (284 to 285 atoms): 111 to 528 s each on 16 vCPUs (AMD EPYC, Intel Xeon).", "r²SCAN rough single points on the proposed forms in our DFT code, 3 runs (284 atoms): 133 to 273 s each on 16 vCPUs (Intel Xeon).", "relaxations with a learned potential, and not DFT, 10 runs (284 atoms): 8 to 19 s each on one shared H100.", "HSE06 relaxation in our DFT code, 4 runs (284 to 285 atoms): 322 to 438 s each on 16 vCPUs (AMD EPYC, Intel Xeon, Intel Xeon 6975P-C).", "HSE06 single point with a search for lower states in our DFT code (285 atoms): 36 s on one H200.", "HSE06 relaxation in our DFT code, 3 runs (284 atoms): 398 to 1,385 s each on 32 vCPUs (AMD EPYC, Intel Xeon).", "HSE06 single point with a search for lower states in our DFT code, 12 runs (284 atoms): 35 to 103 s each on one H100.", "HISS single point with a search for lower states in our DFT code, 5 runs (284 atoms): 49 to 54 s each on one H100.", "HISS single point with a search for lower states in our DFT code (285 atoms): 59 s on one H200.", "TASK single point with a search for lower states in our DFT code, 5 runs (284 atoms): 13 to 17 s each on one H100.", "TASK single point with a search for lower states in our DFT code (285 atoms): 141 s on 16 vCPUs (AMD EPYC).", "r²SCAN relaxation in our DFT code (285 atoms): 12 s on one H100.", "HSE06 relaxation in our DFT code (570 atoms): 31 s on one H200.", "HSE06 relaxation in our DFT code, 5 runs (569 atoms): 37 to 165 s each on one H100."]}